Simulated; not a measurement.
{"formula": "LaIr2SnSb", "space_group": "P4/nmm", "property": "Bader charges", "method": {"name": "r²SCAN, with Bader's analysis of the density", "program": "our DFT code", "known_error": "In our tests on over 100 crystals, our DFT code's and VASP's mean charges of an element differed by 0.01 e in the median, and by about 0.3 e at most, in perchlorates, where our DFT code's match a calculation with all the electrons."}, "notes": ["Sites are numbered by element in the order of the structure's list, and are given only where an element's atoms differ by 0.05 e or more.", "A Bader charge is not an oxidation state: in a salt it's usually smaller, and in an alloy it also counts how the atoms share the space.", "Our own script averages the atoms' charges, and gives any maximum of the density on a bond between two like atoms of a non-metal or metalloid to those atoms.", "Electrons between the atoms, as in an electride, count as an atom's unless the density has a maximum there.", "The values leave out spin–orbit coupling."], "values": {"mean_charges_e": {"La": 1.64, "Ir": -1.25, "Sn": 0.47, "Sb": 0.38}, "charges_of_unlike_sites_e": {"Ir1": -1.08, "Ir2": -1.41}, "mean_basin_volumes_Å3": {"La": 22.1, "Ir": 24.5, "Sn": 19.1, "Sb": 19.8}}, "structure": {"origin_choice": 2, "cell": {"a": 4.573, "c": 10.514}, "sites": [["La", "2c", 0.25, 0.25, 0.2498], ["Ir", "2a", 0.75, 0.25, 0], ["Ir", "2c", 0.25, 0.25, 0.6199], ["Sn", "2c", 0.25, 0.25, 0.8689], ["Sb", "2b", 0.75, 0.25, 0.5]], "relaxed_in": "r²SCAN", "starting_structure": "a calculated one from the Open Quantum Materials Database"}, "ground_state": {"method": "r²SCAN", "program": "our DFT code", "energy_above_hull_meV_per_atom": 27, "magnetic_order": "none"}, "notes_on_the_results": {"notes": ["The remaining notes are on the crystal's structure and ground state.", "The crystal lies 27 meV per atom above another structure of this formula, one built by analogy with a form of LaRh₂SnSb, in space group P4/nmm too but with its atoms arranged differently."]}, "run_times": {"this_property": ["Our DFT code, r²SCAN single point with Bader charges (10 atoms, 384 k-points): 39 s on 4 vCPUs (AMD EPYC)."]}}